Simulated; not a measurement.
{"fragment": "Al(CH3O)I2", "formula": "AlCH3OI2", "face": "Al₃Ta(110)", "about": "Part of a network of reactions for the thermal atomic layer deposition of Al3Ta on itself. The slab was cut from the crystal at rev-vdW-DF2's lattice (a = 3.846, c = 8.550 Å), and is 8.1 Å thick, with its lowest 57% of atoms held and Al outermost. In rev-vdW-DF2 it had the lowest surface energy of 23 endings of 9 low-index faces that aren't polar, each in its smallest cell, at chemical potentials midway between those of the film's equilibria with its two neighbouring solids. In rev-vdW-DF2's tests of this slab with Cl, CO and an adatom, a finer k-mesh than the energies' moved an energy of adsorption by up to 0.01 eV (0.7%), a wider cell (where the site was the same) by 0.01 eV (0.6%), and more held layers by 0.04 eV (2.3%), where the percentages are of those energies' mean size.", "method": "Plane-wave PAW DFT. rev-vdW-DF2 made the structures and vibrations, from starts that learned potentials proposed, and r²SCAN+rVV10, optB88-vdW and RPBE are single points on those structures. optB88-vdW is close kin to rev-vdW-DF2, so their agreement shows little, and RPBE has no dispersion, so it binds large fragments too weakly. A star marks what is adsorbed. Each fragment is alone in its cell on a clean face, where a film that grows is crowded and rough. Energies are electronic, with no zero-point energy unless they say so. The slab is Al66Ta18, with its lowest 48 atoms held, in a cell of 1.40 nm² by 25 Å, with a dipole correction. Its k-mesh is 2×2 shifted for structures and 3×3 for energies, which are extrapolated from a Gaussian smearing of 0.2 eV. Each energy had a search for lower electronic states. rev-vdW-DF2's also tested for a magnet, and the other methods have spin only where it found one. Free molecules and solids were relaxed in rev-vdW-DF2 too, in cells and meshes of their own, and each method has one cutoff for them and the slab. Atoms count as bonded within 1.22 times the sum of their covalent radii plus 0.1 Å, and hollows of different stacking aren't told apart. Wavenumbers are with the slab held still, so by the reduced mass the stretch of a bond to one of its atoms is too low, by up to about half where that atom is much the lighter.", "search": "The learned potential PET-MAD relaxed 112 starts, which were made by docking it at random sites. It then tried 96 changes to the lowest. Another learned potential relaxed 144 more starts. DFT relaxed 5 of the proposed structures.", "known_errors": ["Against 9 binding energies of H, O and small molecules on Ru, Rh and Ir, derived from measurements, the mean absolute error was 0.33 eV (29% of the mean size) in rev-vdW-DF2, 0.49 (43%) in r²SCAN+rVV10, 0.33 (29%) in optB88-vdW and 0.29 (25%) in RPBE. In rev-vdW-DF2, all of them were too strong. RPBE's error is mostly that of NH₃ and two alkanes, which it binds too weakly or not at all. In rev-vdW-DF2, 7 differences between them of over 0.2 eV (0.61 on average) were 25% off, and 100% had the right sign. So rev-vdW-DF2 missed our pass mark (0.2 eV and 25%, with differences under 50% off and 85% right in sign). Trends between faces are barely tested. No measured case had a halogen, a precursor or a large ligand, or was on Mo or a compound.", "In all 26 whole reactions that were checked against tabulated enthalpies (of metal halides, carbonyls and RuO₄), all four methods put the way from the gaseous precursor to the film too far uphill, by a mean 1.6 to 1.9 eV a molecule (47% to 57% of the mean size). Their spread doesn't show this error, and how it's shared among the steps is unknown.", "A random 75 early fragments were searched again, about three times as hard and from another seed. In rev-vdW-DF2 that found a state over 0.1 eV lower (3% of a mean formation energy) in 6 of them, by at most 0.8 eV. The larger ones among them had had about 50 to 65 starts on PET-MAD, where later ones have 112."], "first_starts_that_became_something_else_on_PET-MAD": {"Al(CH3O)I* + I*": 5}, "adsorption_energy_eV": {"reaction": "Al(CH3O)I2(g) → Al(CH3O)I2*", "rev-vdW-DF2": -3.08, "r²SCAN+rVV10": -3.26, "optB88-vdW": -3.08, "RPBE": -1.94, "range": "1.32 eV, 46% of their mean size (0.18 eV without RPBE)", "signs": "agree"}, "formation_energy_eV": {"reaction": "Al(solid) + CH4(g) + H2O(g) + 2 HI(g) → Al(CH3O)I2* + 2.5 H2(g)", "rev-vdW-DF2": -4.51, "r²SCAN+rVV10": -4.67, "optB88-vdW": -4.79, "RPBE": -3.09, "range": "1.70 eV, 40% of their mean size (0.28 eV without RPBE)", "signs": "agree"}, "desorption": {"about": "Whole, by detailed balance with an ideal gas, assuming that every collision sticks with no barrier, on 15 sites a nm². It may react sooner. The adsorbate's atoms vibrate harmonically on a rigid slab, with imaginary modes and those under 50 cm⁻¹ raised to that, which understates the entropy of what is loosely bound.", "°C": [200, 300, 400], "rev-vdW-DF2_zero_point_change_on_adsorbing_eV": 0.02, "free_energy_of_adsorption_at_10_Pa_eV": {"rev-vdW-DF2": [-1.61, -1.32, -1.03], "r²SCAN+rVV10": [-1.79, -1.5, -1.21], "optB88-vdW": [-1.61, -1.31, -1.02], "RPBE": [-0.47, -0.18, 0.11]}, "log10_rate_constant_per_s": {"rev-vdW-DF2": [-13.5, -8.0, -4.1], "r²SCAN+rVV10": [-15.4, -9.6, -5.5], "optB88-vdW": [-13.5, -7.9, -4.1], "RPBE": [-1.4, 2.0, 4.4], "range": [14.0, 11.6, 9.9], "range_without_RPBE": [1.9, 1.7, 1.4]}}, "in_rev-vdW-DF2": {"bonded": "Al to 4 Al and 1 Ta; O to 1 Al; I to 1 Al (×2)", "bonds_to_the_slab_Å": {"Al1–Ta(s)": [2.71], "Al1–Al(s)": [2.79, 2.91, 3.02, 3.14], "O6–Al(s)": [1.89], "I7–Al(s)": [3.12], "I8–Al(s)": [2.91]}, "own_bonds_Å": {"C2–H3": 1.1, "C2–H4": 1.1, "C2–H5": 1.1, "Al1–O6": 1.85, "C2–O6": 1.44, "Al1–I7": 2.67, "Al1–I8": 2.69}, "bader_charge_e": -0.92, "bader_charges_e": {"Al1": 1.44, "C2": 0.46, "H3": 0.03, "H4": 0.03, "H5": 0.02, "O6": -1.48, "I7": -0.7, "I8": -0.72}, "work_function_eV": {"clean": 4.01, "with_it": 4.06}, "d_band_centre_of_the_bonded_atoms_when_clean_eV": 0.47, "largest_move_of_a_slab_atom_Å": 0.14, "wavenumbers_cm-1": "20 31 39 60 66 69 90 96 140 187 201 276 299 402 493 1006 1133 1156 1418 1434 1447 2930 3006 3013", "poses_and_their_eV_above_it_on_the_structures_mesh": [["Al to 4 Al and 1 Ta; O to 1 Al; I to 1 Al (×2)", 0.0], ["Al to 2 Al; O to 1 Al; I to 2 Al", 0.88]], "structure_Å": "Al1 0.00 0.00 1.48; C2 1.69 1.90 3.10; H3 2.13 1.09 3.70; H4 0.86 2.37 3.66; H5 2.45 2.66 2.88; O6 1.19 1.36 1.87; I7 -2.03 0.99 2.90; I8 0.97 -2.04 2.95; Ta(s) -0.12 -0.16 -1.22; Al(s) -1.53 1.98 -0.01; Al(s) 1.29 -2.33 0.07; Al(s) 1.33 2.02 0.10; Al(s) -1.50 -2.30 -0.04"}, "run_times": ["a search for a fragment's poses with the learned potential PET-MAD (92 atoms): 665 s on 16 vCPUs (Intel Xeon).", "relaxations with a learned potential, and not DFT (92 atoms): 28 s on one shared H100.", "rev-vdW-DF2 relaxation of a slab, 6 runs (84 to 92 atoms): 35 to 229 s each on 16 vCPUs (AMD EPYC, Intel Xeon).", "rev-vdW-DF2 single point on a slab, with a search for lower electronic states, 3 runs (84 to 92 atoms): 18 to 240 s each on 16 vCPUs (AMD EPYC).", "r²SCAN+rVV10 single point on a slab, with a search for lower electronic states, 2 runs (84 to 92 atoms): 126 to 146 s each on 16 vCPUs (AMD EPYC).", "optB88-vdW single point on a slab, with a search for lower electronic states, 2 runs (84 to 92 atoms): 29 to 54 s each on 16 vCPUs (AMD EPYC).", "RPBE single point on a slab, with a search for lower electronic states, 2 runs (84 to 92 atoms): 28 to 67 s each on 16 vCPUs (AMD EPYC, Intel Xeon).", "rev-vdW-DF2 force constants of an adsorbate by finite differences in the DFT code, 2 runs (92 atoms): 382 to 716 s each on 16 vCPUs (AMD EPYC, Intel Xeon)."]}